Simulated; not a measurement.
{"formula": "Sr3Hf2ZrAs6", "space_group": "C2/m", "property": "band gap", "method": {"name": "HSE06, without phonons or spin–orbit coupling, but for the values that name the coupling", "program": "dft", "known_error": "In our tests HSE06 closed several narrow gaps, of up to 0.3 eV, and an optical one of 0.75 eV. A zero can also be false where the real crystal has a lower symmetry."}, "values": {"band_gap_eV": 0.0, "band_gap_with_spin_orbit_eV": 0.0}, "structure": {"cell": {"a": 6.975, "b": 12.08, "c": 7.425, "beta": 108.24}, "sites": [["Sr", "2a", 0, 0, 0], ["Sr", "4g", 0, 0.3341, 0], ["Hf", "4h", 0, 0.1668, 0.5], ["Zr", "2d", 0, 0.5, 0.5], ["As", "4i", 0.2347, 0, 0.7108], ["As", "8j", 0.2382, 0.3322, 0.7113]], "relaxed_in": "r²SCAN", "starting_structure": "a calculated one from the Alexandria database"}, "ground_state": {"method": "r²SCAN", "program": "dft", "energy_above_hull_meV_per_atom": 0, "band_gap_eV": 0.0, "band_gap_with_spin_orbit_eV": 0.0, "magnetic_order": "none"}, "notes_on_the_results": {"notes": ["The valence and conduction bands overlap, by at least 0.58 eV.", "When HSE06 is made self-consistent with spin–orbit coupling, any gap is still under 0.05 eV."]}, "run_times": {"this_property": ["HSE06 single point with band energies (12 atoms, 63 k-points, bands at 5 k-points): 49 s on 16 vCPUs (AMD EPYC).", "HSE06+SOC single point with band energies (12 atoms, 63 k-points, bands at 1 k-point): 4.2 min on 32 vCPUs (AMD EPYC).", "Together these used 2.4 vCPU-hours."]}}